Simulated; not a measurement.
{"formula": "PdRuO4", "space_group": "P2_1/c", "property": "magnetic ordering temperature, exchange couplings and magnons", "method": {"name": "r²SCAN linear response, with a classical Monte Carlo", "program": "The DFT code and UppASD 6.0.2", "known_error": "On insulators it came within a fifth of the measured ordering temperature for 10 of 16 in our first test, but within a quarter for only 3 of 11 in a second, where it gave 0.5 to 5 times the measured one."}, "notes": ["The spins are turned slightly, with all the electrons free to relax, and the energy is mapped on E = −Σ J e·e over pairs of unit vectors, so a positive J favours parallel spins.", "The response is on a k-mesh of 108 points, with 252 empty bands and a smearing of 0.05 eV.", "Moments on 4d and 5d elements, here Ru, often shrink when they're turned far, which this model leaves out. Of the insulators on which we first tested this response against measurement, only one had such spins.", "The Curie–Weiss temperature is much rougher than an ordering temperature, and can have the wrong sign where couplings compete.", "A coupling's neighbours are the number of such pairs that an atom of its first site has, on average.", "With the same couplings, quantum spins S would have mean-field and Curie–Weiss temperatures (S + 1)/S times as large as these classical ones.", "An element's sites are numbered as they come in the structure.", "The remaining notes are on the crystal's structure and ground state.", "r²SCAN can choose the wrong magnetic order, or give one to a crystal that really has none."], "caution": "Some of these results are doubtful; see the notes after them.", "structure": {"cell": {"a": 5.431, "b": 4.595, "c": 5.448, "beta": 110.72}, "sites": [["Pd", "2a", 0, 0, 0], ["Ru", "2d", 0.5, 0, 0.5], ["O", "4e", 0.1487, 0.1684, 0.3598], ["O", "4e", 0.3589, 0.6865, 0.652]], "relaxed_in": "r²SCAN", "starting_structure": "a calculated one from the Alexandria database"}, "values": {"neel_temperature_K": 317, "mean_field_temperature_K": 445, "curie_weiss_temperature_K": -331, "model_keeps_the_order": true, "magnon_bandwidth_meV": 171, "fastest_magnon_speed_km_per_s": 65, "slowest_magnon_speed_km_per_s": 35, "mean_spins_with_what_they_induce_μB": {"Ru": 1.51}, "chief_couplings": [{"pair": "Ru–Ru", "distance_Å": 3.56, "neighbours": 4, "spins": "opposed", "J_meV": -22.8}, {"pair": "Ru–Ru", "distance_Å": 4.6, "neighbours": 2, "spins": "parallel", "J_meV": 1.2}, {"pair": "Ru–Ru", "distance_Å": 5.43, "neighbours": 2, "spins": "opposed", "J_meV": -1.8}, {"pair": "Ru–Ru", "distance_Å": 5.45, "neighbours": 2, "spins": "parallel", "J_meV": -1.1}, {"pair": "Ru–Ru", "distance_Å": 5.63, "neighbours": 4, "spins": "parallel", "J_meV": 0.9}, {"pair": "Ru–Ru", "distance_Å": 7.12, "neighbours": 4, "spins": "parallel", "J_meV": 2.4}, {"pair": "Ru–Ru", "distance_Å": 7.12, "neighbours": 2, "spins": "opposed", "J_meV": -1.8}, {"pair": "Ru–Ru", "distance_Å": 7.12, "neighbours": 2, "spins": "opposed", "J_meV": 0.0}]}, "ground_state": {"method": "r²SCAN", "program": "dft", "energy_above_hull_meV_per_atom": 0, "magnetic_order": "antiferromagnetic"}, "notes_on_the_results": {"notes": ["In this calculation it is an insulator, with a gap of 0.14 eV. That is judged on a k-mesh, between whose points so narrow a gap may close. The moment on O1 (0.11 μB) counts as induced, and not as a spin.", "All of one atom's couplings add up to: Ru +115 meV. In such a sum each counts as positive where it favours this order. The model fades them out between 7 and 14 Å, and each sum is of the faded ones, though the chief couplings are given whole. In the model, parallel spins lie 100 meV per spin above this order, with the structure held.", "In the model this order is stable against every small turn, so no spiral, canting or other order lies lower.", "The magnons are from linear spin-wave theory without anisotropy. The highest magnons lie above this calculation's gap of about 0.14 eV, though the theory assumes that they lie far below the electrons' own excitations. So their bandwidth may be far too high.", "The remaining notes are on the crystal's structure and ground state.", "Without a U, the gap in r²SCAN of a compound with moments on an open d shell can be several times too narrow.", "The ground state leaves out spin–orbit coupling, which is strong on Ru, and can change or remove the moments, and with them the order and any gap."]}, "run_times": {"this_property": ["r²SCAN single point (24 atoms, 60 k-points, spin-polarised, light settings): 6 s on 16 vCPUs (AMD EPYC).", "r²SCAN single point with exchange couplings (24 atoms, 108 k-points, spin-polarised): 12 min on 16 vCPUs (AMD EPYC).", "UppASD, classical Heisenberg Monte Carlo temperature scan with the model's ground state and spin waves (4 spins and 360 couplings per cell, supercells of some thousands of spins): 32 s on 16 vCPUs (AMD EPYC).", "Together these used 3.4 vCPU-hours."]}}